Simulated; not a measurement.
{"material": "amorphous Zr₀.₆Hf₀.₄O₂ on Ge", "family": "amorphous insulators on silicon, germanium and other cubic channels", "design": {"channel": "Ge", "host": "Zr", "guest": "Hf", "share": 0.4, "nitrogen": 0}, "what": "one cell of amorphous Zr₀.₆Hf₀.₄O₂", "formula": "Hf13Zr20O66", "method": "Quenched from the melt with the learned potential PET-MAD, which also gave the vibrations, and relaxed with its cell in r²SCAN (our DFT code). The gap with vibrations is from one snapshot, so its difference from the gap at rest is noisy. A gap is at Γ. It passes over one filled level for every 20 anions, and up to as many empty ones that are spread over fewer than ten atoms. The optical permittivity is from r²SCAN in VASP.", "check_against_measurements": {"summary": "This method failed its check, against internal photoemission from one group on 12 channels and photoemission from seven groups on silicon. Between channels, a change in the insulator's conduction edge over the channel's valence edge was 0.68 eV off (root mean square), where 0.5 was allowed and predicting no change gives 0.70. A change of insulator was 0.69 eV off for electrons, against 0.64, and 0.87 for holes, against 0.92. Without silica, both were about twice as far off as predicting no change. Against internal photoemission, the conduction edges of insulators other than silica lay 0.5 eV too low on silicon, on average, and 0.5 eV too high on germanium. Barriers for holes were 0.7 eV too high on average, and Al₂O₃'s and HfO₂'s on silicon 0.9 to 2.3 eV too high. Nine of the alloy channels weren't compared, SiGe among them. The channel's gap, which the barrier for electrons subtracts, is unchecked, as are the density, the permittivity and the bonds.", "properties": {}}, "caveats": ["By our own rule, a cell is partly crystallised if its cations' strongest Bragg peak is over half a perfect crystal's. Glassy ones have 0.15 to 0.4 of it, and some lie between.", "The hybrid's gaps of these glasses can miss those of real films by about 2 eV either way. Silica's is 9.9 eV against a measured 8.9 (Afanas'ev and Stesmans, 2000)."], "quench_ps": 14.1, "partly_crystallised": false, "density_g_cm3": 6.916, "optical_permittivity_zz": 4.466, "gap_ev": {"r2scan": 4.191, "hse06": 5.279, "dielectric_dependent_pbe0": 5.797, "dielectric_dependent_pbe0_with_vibrations": 5.597}, "cations": {"Hf": {"anions_around": 6.462, "median_bond_angstrom": 2.12}, "Zr": {"anions_around": 6.45, "median_bond_angstrom": 2.124}}, "largest_force_left_ev_angstrom": 0.02, "structure_from_learned_potential": {"lattice_angstrom": [[10.77, 0.0, 0.0], [0.0, 10.77, 0.0], [0.0, 0.0, 10.77]], "sites_fractional": [["O", 0.2496, 0.3451, 0.4935], ["Zr", 0.8268, 0.5769, 0.7487], ["O", 0.866, 0.3544, 0.0983], ["O", 0.1378, 0.2908, 0.1671], ["Zr", 0.5187, 0.2356, 0.2744], ["Zr", 0.0373, 0.7822, 0.8169], ["O", 0.0426, 0.31, 0.3955], ["Zr", 0.0508, 0.8912, 0.1127], ["O", 0.4634, 0.2016, 0.9464], ["O", 0.5984, 0.6797, 0.3457], ["Hf", 0.2284, 0.2569, 0.3307], ["O", 0.1208, 0.0662, 0.0779], ["O", 0.8735, 0.1185, 0.0338], ["O", 0.4731, 0.6875, 0.1184], ["O", 0.1483, 0.8399, 0.266], ["Hf", 0.897, 0.8082, 0.5408], ["Hf", 0.5778, 0.0938, 0.8415], ["Zr", 0.024, 0.237, 0.0168], ["O", 0.5887, 0.9429, 0.5668], ["Zr", 0.5743, 0.5915, 0.966], ["O", 0.6217, 0.4257, 0.5948], ["O", 0.6143, 0.0782, 0.3254], ["O", 0.4926, 0.7673, 0.8902], ["Hf", 0.4357, 0.0689, 0.5843], ["O", 0.9432, 0.8936, 0.9472], ["O", 0.4571, 0.9674, 0.7625], ["O", 0.0101, 0.1604, 0.8406], ["O", 0.3991, 0.5534, 0.45], ["O", 0.9414, 0.7072, 0.3896], ["O", 0.1648, 0.3612, 0.7351], ["O", 0.7652, 0.4936, 0.9368], ["O", 0.9588, 0.7109, 0.1406], ["Hf", 0.1788, 0.1622, 0.7357], ["O", 0.0593, 0.4434, 0.9923], ["O", 0.1633, 0.8023, 0.974], ["O", 0.3329, 0.4985, 0.973], ["O", 0.6534, 0.2274, 0.1447], ["O", 0.2499, 0.0283, 0.5983], ["O", 0.6533, 0.8849, 0.2145], ["Zr", 0.2111, 0.4617, 0.1107], ["Zr", 0.3633, 0.3667, 0.8431], ["Hf", 0.1155, 0.6563, 0.3373], ["Hf", 0.9015, 0.3762, 0.2897], ["O", 0.8203, 0.1417, 0.5644], ["O", 0.7051, 0.7118, 0.0591], ["O", 0.562, 0.4098, 0.36], ["Zr", 0.0728, 0.3903, 0.582], ["O", 0.3568, 0.3828, 0.2345], ["Zr", 0.5765, 0.8899, 0.3925], ["Zr", 0.5882, 0.8108, 0.715], ["O", 0.9448, 0.9116, 0.7122], ["O", 0.128, 0.5514, 0.5022], ["O", 0.8857, 0.4075, 0.693], ["O", 0.3979, 0.9546, 0.4187], ["O", 0.4335, 0.2097, 0.448], ["O", 0.146, 0.0951, 0.3525], ["O", 0.5826, 0.1736, 0.6674], ["Zr", 0.2975, 0.6425, 0.5974], ["Hf", 0.5602, 0.8487, 0.0592], ["O", 0.3601, 0.2219, 0.7002], ["O", 0.0403, 0.5044, 0.2313], ["O", 0.6471, 0.0136, 0.0122], ["Hf", 0.4581, 0.5556, 0.2559], ["O", 0.4498, 0.7411, 0.62], ["O", 0.2194, 0.7566, 0.4704], ["O", 0.8185, 0.3923, 0.4574], ["O", 0.94, 0.6413, 0.8898], ["Hf", 0.2086, 0.937, 0.4296], ["Zr", 0.7416, 0.2818, 0.6437], ["O", 0.2173, 0.7495, 0.7432], ["O", 0.7967, 0.5458, 0.2656], ["O", 0.0154, 0.9421, 0.4781], ["O", 0.2251, 0.254, 0.9362], ["O", 0.3614, 0.1495, 0.2111], ["Zr", 0.6933, 0.5344, 0.4463], ["O", 0.8862, 0.9258, 0.2062], ["Zr", 0.868, 0.0313, 0.8535], ["O", 0.7644, 0.8573, 0.4179], ["Zr", 0.3155, 0.8558, 0.8719], ["O", 0.7479, 0.6669, 0.5799], ["O", 0.55, 0.4175, 0.8727], ["O", 0.5767, 0.4653, 0.1105], ["O", 0.2369, 0.0216, 0.8571], ["O", 0.3926, 0.9399, 0.0351], ["Zr", 0.3032, 0.1098, 0.0361], ["Hf", 0.8002, 0.7505, 0.2461], ["Zr", 0.4329, 0.3875, 0.5346], ["Hf", 0.6778, 0.3369, 0.9966], ["O", 0.9685, 0.6776, 0.6645], ["Hf", 0.7538, 0.0624, 0.1794], ["O", 0.7046, 0.953, 0.7889], ["O", 0.3715, 0.4856, 0.6881], ["O", 0.6658, 0.6579, 0.7995], ["O", 0.8647, 0.1808, 0.2916], ["O", 0.2662, 0.6006, 0.2288], ["Zr", 0.9651, 0.1228, 0.4472], ["O", 0.059, 0.1941, 0.5957], ["Zr", 0.9141, 0.5466, 0.0544], ["O", 0.7336, 0.217, 0.846]]}, "structure_after_r2scan": {"lattice_angstrom": [[10.567, 0.182, 0.03], [0.182, 10.656, -0.17], [0.03, -0.17, 11.096]], "sites_fractional": [["O", 0.2405, 0.3185, 0.4965], ["Zr", 0.8321, 0.578, 0.7432], ["O", 0.8554, 0.3763, 0.1066], ["O", 0.1098, 0.3009, 0.1814], ["Zr", 0.5153, 0.2421, 0.2845], ["Zr", 0.0455, 0.7825, 0.8215], ["O", 0.0153, 0.3241, 0.4098], ["Zr", 0.0707, 0.891, 0.116], ["O", 0.4507, 0.189, 0.9393], ["O", 0.5545, 0.6822, 0.3474], ["Hf", 0.2134, 0.2615, 0.3248], ["O", 0.1226, 0.0717, 0.0799], ["O", 0.8601, 0.1492, 0.037], ["O", 0.4881, 0.6885, 0.0998], ["O", 0.156, 0.8362, 0.2741], ["Hf", 0.902, 0.8161, 0.5539], ["Hf", 0.5713, 0.0758, 0.8422], ["Zr", 0.0206, 0.2531, 0.0228], ["O", 0.5818, 0.9253, 0.5557], ["Zr", 0.5602, 0.5726, 0.9352], ["O", 0.6055, 0.4011, 0.5927], ["O", 0.6139, 0.0656, 0.3074], ["O", 0.4991, 0.76, 0.8752], ["Hf", 0.4354, 0.0546, 0.5827], ["O", 0.9522, 0.8992, 0.9578], ["O", 0.4558, 0.9541, 0.7505], ["O", 0.0077, 0.1597, 0.8519], ["O", 0.4093, 0.5112, 0.4798], ["O", 0.9661, 0.717, 0.4032], ["O", 0.15, 0.3456, 0.7447], ["O", 0.7791, 0.4659, 0.906], ["O", 0.9727, 0.7239, 0.1268], ["Hf", 0.1615, 0.1506, 0.7295], ["O", 0.0502, 0.4571, 0.0071], ["O", 0.1773, 0.8053, 0.9739], ["O", 0.3443, 0.5015, 0.9851], ["O", 0.6302, 0.2218, 0.1378], ["O", 0.2455, 0.0214, 0.5992], ["O", 0.6776, 0.8595, 0.2022], ["Zr", 0.2038, 0.4639, 0.1147], ["Zr", 0.3543, 0.3566, 0.8606], ["Hf", 0.1436, 0.6507, 0.3547], ["Hf", 0.8866, 0.4125, 0.2953], ["O", 0.7982, 0.1635, 0.5488], ["O", 0.7131, 0.6912, 0.9976], ["O", 0.5787, 0.4211, 0.3291], ["Zr", 0.0697, 0.3885, 0.5877], ["O", 0.3549, 0.3793, 0.2342], ["Zr", 0.5781, 0.8876, 0.3768], ["Zr", 0.5982, 0.7949, 0.7033], ["O", 0.9571, 0.9192, 0.7237], ["O", 0.1505, 0.5461, 0.5142], ["O", 0.8791, 0.4093, 0.6673], ["O", 0.3951, 0.9584, 0.4142], ["O", 0.4615, 0.203, 0.4608], ["O", 0.1369, 0.1008, 0.3544], ["O", 0.5746, 0.1575, 0.6791], ["Zr", 0.3059, 0.6353, 0.6045], ["Hf", 0.591, 0.8314, 0.0438], ["O", 0.3484, 0.2159, 0.7031], ["O", 0.0541, 0.5136, 0.2598], ["O", 0.6768, 0.0024, 0.0016], ["Hf", 0.4742, 0.5532, 0.224], ["O", 0.4823, 0.6986, 0.5967], ["O", 0.2352, 0.761, 0.4836], ["O", 0.7923, 0.4885, 0.4343], ["O", 0.9404, 0.6462, 0.8812], ["Hf", 0.2026, 0.9394, 0.4309], ["Zr", 0.7263, 0.2756, 0.6683], ["O", 0.2311, 0.7517, 0.7469], ["O", 0.8059, 0.5879, 0.2188], ["O", 0.0078, 0.9549, 0.484], ["O", 0.2255, 0.2793, 0.9802], ["O", 0.3529, 0.1492, 0.2198], ["Zr", 0.6166, 0.5528, 0.4775], ["O", 0.9077, 0.9506, 0.2174], ["Zr", 0.8629, 0.0287, 0.8693], ["O", 0.768, 0.8559, 0.4196], ["Zr", 0.3259, 0.8615, 0.8729], ["O", 0.7479, 0.7038, 0.6018], ["O", 0.5486, 0.3889, 0.8675], ["O", 0.5918, 0.4666, 0.0882], ["O", 0.2416, 0.0326, 0.8625], ["O", 0.4192, 0.9466, 0.0224], ["Zr", 0.3081, 0.1105, 0.0435], ["Hf", 0.8462, 0.7662, 0.2654], ["Zr", 0.4124, 0.3541, 0.5761], ["Hf", 0.697, 0.3232, 0.0015], ["O", 0.9801, 0.6808, 0.6638], ["Hf", 0.7563, 0.0683, 0.1772], ["O", 0.7092, 0.9356, 0.7831], ["O", 0.3551, 0.4819, 0.7155], ["O", 0.6466, 0.6129, 0.7714], ["O", 0.8438, 0.2059, 0.2921], ["O", 0.281, 0.6052, 0.2263], ["Zr", 0.9491, 0.1356, 0.4376], ["O", 0.043, 0.1927, 0.5942], ["Zr", 0.8798, 0.5677, 0.0435], ["O", 0.7297, 0.1968, 0.8459]]}, "run_times": ["r²SCAN and HSE06 on the channel's crystal in our DFT code (8 atoms): 44 s on 16 vCPUs (Intel Xeon).", "melt, quench and vibrations of the glass with PET-MAD, 6 runs (99 atoms): 1,718 to 1,877 s each on 4 vCPUs (AMD EPYC).", "r²SCAN relaxation of the glass in our DFT code, 6 runs (99 atoms): 141 to 843 s each on 16 vCPUs (AMD EPYC, Intel Xeon).", "levels of the glass in our DFT code, once with HSE06 and twice with dielectric-dependent PBE0, 6 runs (99 atoms): 269 to 452 s each on 16 vCPUs (AMD EPYC).", "melt and quench of the insulator on the channel with PET-MAD, 10 runs (224 atoms): 1,155 to 3,379 s each on 16 vCPUs (AMD EPYC).", "r²SCAN relaxation of the stack in our DFT code, 10 runs (224 atoms): 191 to 580 s each on 16 vCPUs (AMD EPYC, Intel Xeon)."]}